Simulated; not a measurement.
{"property": "energy of a planar fault in a random alloy", "host": "ZnSe", "host_structure": "zinc-blende", "alloy": "Zn(1−x)Mg(x)Se at x = 0.167", "fault": "intrinsic stacking fault on (1 1 1)", "series": ["The intrinsic stacking fault on (1 1 1) in zinc-blende Zn(1−x)Mg(x)Se"], "definition": "The energy is the excess over the same cell before it slips, for each unit of area. It's the mean over six planes, each slipped in turn in its three directions, with no atoms changing places, and so with no segregation. The alloy is taken as random, in the host's structure, and needn't be stable so.", "method": "r²SCAN, with plane waves and PAW, in a leaning periodic cell of 144 atoms with no vacuum, and one fault in its 20 Å. The cell is a special quasirandom one of our own making, with as many guests in each plane, annealed so that their pairs, and the changes in those on slipping, are near a random alloy's. Its volume and atoms were relaxed. After each slip the atoms and the cell's height relaxed again. The plane waves faded out smoothly about a cutoff of 450 eV, with Gaussian smearing of 0.02 eV, and energies are taken to zero width. It was relaxed on 2×2×1 k-points, and its energy is on 3×3×1. The DFT code's search for lower electronic states ran on each final structure, and included magnetic ones. HSE06 and PBEsol repeated every slip as single points on r²SCAN's structures, at 300 and 300 eV. The structures were scaled by 0.994 for PBEsol, which brings the pure host to that functional's own volume. HSE06 took the coarser mesh, and its energies add r²SCAN's change from that to the finer one. There is no spin–orbit coupling, and no vibration or temperature. r²SCAN took 3 such cells, from different seeds, and the energy is their mean. The other methods took the first alone, and add r²SCAN's change from that to the mean. The details below are the first's.", "known_errors": "The changes from the pure host missed their check against six measured alloys, of Cu, Ag, Ni and Ge. All fell, as measured, but five fell too far, and the median error was 91% (19 mJ/m²). In Cu that can take the energy below zero, where the measured ones stay positive. The one semiconductor was GeSi, whose measured change is within its own error. Real alloys needn't be random. Denser k-meshes moved three metallic alloys' energies by about 2 mJ/m² or less, which is up to a third of a small one. Six pure metals in this short cell were within 3 mJ/m² of their own records, which is 16% for Ag. Dilute cells from different seeds can be alike, and then understate the error.", "fault_energy_mJ_per_m2": {"r2SCAN": 10.5, "HSE06": 6.5, "PBEsol": 10.2}, "agreement": "The methods agree on the sign. They span 4, or 44% of their mean size.", "by_cell_r2SCAN_mJ_per_m2": [10.7, 10.5, 10.4], "by_slip_mJ_per_m2": {"r2SCAN": [9.8, 10.7, 11.3, 9.2, 10.2, 10.4, 10.3, 9.8, 10.3, 11.2, 11.1, 10.4, 11.7, 10.6, 11.7, 11.4, 10.3, 11.7], "HSE06": [5.9, 6.8, 7.1, 5.4, 6.3, 6.4, 6.4, 6.0, 6.3, 7.0, 6.9, 6.3, 7.4, 6.5, 7.5, 7.1, 6.4, 7.5], "PBEsol": [9.2, 10.6, 11.0, 8.7, 9.8, 10.1, 9.9, 9.4, 9.9, 10.9, 10.8, 9.8, 11.5, 10.2, 11.6, 11.2, 9.9, 11.7]}, "standard_deviation_of_single_slips_r2SCAN_mJ_per_m2": 0.7, "at_the_fault_r2SCAN": {"on_the_coarser_mesh_mJ_per_m2": 10.7, "expansion_along_the_normal_ang": 0.015, "bonds_across_a_plane": {"Mg–Se": {"count": 6.0, "mean_ang": 2.553}, "Se–Zn": {"count": 30.0, "mean_ang": 2.461}}}, "before_the_slip_r2SCAN": {"a_ang": 5.714, "a_over_the_host's": 1.0083, "bonds_in_the_cell": {"Mg–Se": {"count": 48.0, "mean_ang": 2.55}, "Se–Zn": {"count": 240.0, "mean_ang": 2.46}}, "mean_bader_charges_e": {"Zn": 0.84, "Mg": 1.65, "Se": -0.97}, "cell_ang": [[12.12, -6.998, 0.0], [0.0, 13.995, 0.0], [0.0, 0.0, 19.792]], "atoms_ang": ["Zn 2.029 1.166 0.405", "Zn 4.029 4.668 0.408", "Zn 6.018 1.190 0.413", "Zn 8.044 4.681 0.430", "Mg 10.109 1.193 0.404", "Zn 0.032 11.678 0.390", "Zn 2.041 8.153 0.412", "Zn 4.022 -2.339 0.419", "Zn 6.019 8.135 0.404", "Mg 8.059 -2.339 0.404", "Zn 10.150 -5.849 0.419", "Zn 0.055 4.642 0.439", "Se 2.039 1.175 2.868", "Se 4.012 4.675 2.867", "Se 6.035 1.169 2.885", "Se 8.004 4.616 2.884", "Se 10.083 1.171 2.957", "Se 0.075 11.602 2.842", "Se 2.018 8.158 2.883", "Se 4.058 -2.335 2.887", "Se 5.998 8.126 2.855", "Se 8.090 -2.247 2.940", "Se 10.193 -5.807 2.864", "Se 0.018 4.682 2.903", "Zn 4.036 2.363 3.683", "Zn 6.018 5.816 3.698", "Zn 8.043 2.310 3.741", "Mg 10.118 5.793 3.720", "Zn 0.001 9.300 3.708", "Zn 2.032 -1.161 3.658", "Zn 4.030 9.324 3.696", "Zn 6.054 -1.147 3.722", "Mg 8.085 -4.663 3.723", "Zn 10.131 -1.152 3.749", "Zn 0.052 2.358 3.718", "Zn 2.024 5.844 3.719", "Se 4.042 2.452 6.139", "Se 6.082 5.857 6.165", "Se 8.051 2.321 6.203", "Se 10.086 5.815 6.277", "Se -0.090 9.278 6.162", "Se 1.934 -1.131 6.108", "Se 4.116 9.306 6.158", "Se 6.115 -1.206 6.176", "Se 8.131 -4.689 6.270", "Se 10.126 -1.195 6.201", "Se 0.016 2.350 6.188", "Se 2.031 5.860 6.183", "Zn -0.029 0.030 7.020", "Zn 2.016 3.541 7.008", "Mg 4.022 0.042 6.958", "Zn 6.067 3.551 6.992", "Zn 8.114 -0.023 6.984", "Zn 10.063 3.475 7.037", "Zn 0.000 6.977 7.009", "Mg 1.994 10.473 6.991", "Zn 4.067 6.993 6.996", "Zn 6.115 -3.525 7.015", "Zn 8.080 6.988 7.059", "Zn 10.133 -3.503 7.046", "Se -0.013 0.012 9.483", "Se 2.022 3.515 9.478", "Se 3.956 0.029 9.493", "Se 6.065 3.592 9.452", "Se 8.138 -0.047 9.440", "Se 10.080 3.486 9.499", "Se 0.021 6.972 9.471", "Se 1.935 10.443 9.538", "Se 4.050 7.008 9.462", "Se 6.121 -3.529 9.473", "Se 8.091 7.013 9.507", "Se 10.138 -3.506 9.504", "Zn 1.977 1.198 10.320", "Zn 4.032 4.690 10.294", "Mg 6.062 1.184 10.306", "Zn 8.087 4.700 10.302", "Zn 10.127 1.138 10.259", "Zn -0.041 11.682 10.306", "Zn 2.025 8.118 10.309", "Mg 4.024 -2.358 10.360", "Zn 6.067 8.153 10.305", "Zn 8.121 -2.353 10.298", "Zn 10.105 -5.825 10.318", "Zn 0.016 4.664 10.320", "Se 2.012 1.170 12.780", "Se 4.043 4.635 12.761", "Se 5.989 1.118 12.851", "Se 8.083 4.754 12.760", "Se 10.104 1.105 12.707", "Se -0.001 11.747 12.760", "Se 2.099 8.093 12.764", "Se 4.029 -2.358 12.904", "Se 6.055 8.164 12.768", "Se 8.067 -2.324 12.767", "Se 10.095 -5.789 12.781", "Se 0.007 4.654 12.784", "Zn 4.008 2.326 13.630", "Zn 6.031 5.839 13.580", "Mg 8.073 2.348 13.622", "Zn 10.110 5.888 13.585", "Mg 0.030 9.328 13.604", "Zn 2.017 -1.141 13.634", "Zn 4.054 9.294 13.633", "Zn 6.052 -1.198 13.658", "Zn 8.056 -4.648 13.569", "Zn 10.100 -1.183 13.577", "Zn 0.012 2.328 13.592", "Zn 2.039 5.786 13.602", "Se 4.036 2.314 16.094", "Se 5.972 5.782 16.043", "Se 8.084 2.383 16.168", "Se 10.170 5.820 16.044", "Se 0.008 9.337 16.165", "Se 2.046 -1.186 16.096", "Se 4.012 9.296 16.088", "Se 6.058 -1.165 16.109", "Se 8.005 -4.621 16.022", "Se 10.095 -1.060 16.041", "Se 0.074 2.286 16.046", "Se 2.000 5.804 16.066", "Zn 0.046 -0.021 16.898", "Zn 2.037 3.485 16.908", "Zn 4.042 -0.006 16.918", "Zn 6.026 3.490 16.926", "Zn 8.058 0.042 16.890", "Zn 10.122 3.531 16.937", "Zn 0.019 6.999 16.909", "Zn 2.033 10.491 16.930", "Zn 3.998 6.970 16.896", "Zn 6.002 -3.501 16.890", "Mg 8.057 6.982 16.902", "Mg 10.121 -3.475 16.871", "Se 0.030 -0.002 19.362", "Se 2.041 3.482 19.374", "Se 4.030 -0.011 19.386", "Se 6.039 3.515 19.387", "Se 8.007 0.049 19.333", "Se 10.097 3.611 19.383", "Se 0.066 6.947 19.368", "Se 2.025 10.482 19.387", "Se 4.028 6.974 19.358", "Se 5.979 -3.554 19.350", "Se 8.083 7.017 19.463", "Se 10.177 -3.529 19.418"]}, "run_times": ["r²SCAN relaxation of the perfect crystal, in the DFT code (2 atoms): 9 s on 8 vCPUs (AMD EPYC).", "r²SCAN relaxation and single point of the perfect alloy, in the DFT code, 3 runs (144 atoms): 1,426 to 1,794 s each on 16 vCPUs (AMD EPYC 9755).", "r²SCAN relaxation and single point of the alloy, slipped on one plane, in the DFT code, 54 runs (144 atoms): 486 to 4,143 s each on 16 vCPUs (AMD EPYC, AMD EPYC 9755, Intel Xeon).", "HSE06 single points on r²SCAN's structures, in the DFT code (144 atoms): 277 s on one H100.", "PBEsol search for the perfect crystal's volume, in the DFT code (2 atoms): 4 s on 8 vCPUs (AMD EPYC).", "PBEsol single points on r²SCAN's structures, in the DFT code, 19 runs (144 atoms): 133 to 258 s each on 16 vCPUs (AMD EPYC, AMD EPYC 9755, Intel Xeon, Intel Xeon 6975P-C)."]}